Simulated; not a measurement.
{"material": "amorphous SiO₂/largely crystalline HfO₂ with an oxide layer of 75% Yb and 25% Mg", "family": "dipole layers between amorphous silica and largely crystalline hafnia", "design": {"dopant": "Mg", "codopant": "Yb", "share": 75}, "added_cations_1e14_per_cm2": {"Mg": 1.81, "Yb": 5.44}, "method": "Learned potentials made this structure. NEP89 quenched the two films, and PET-MAD relaxed them, and then, with every mass set to 25 u, melted the middle of the stack at 5000 K, held it at 3200 K for 4.5 ps, cooled it to 1400 K in 9 ps and then to 100 K, and relaxed it. r²SCAN in VASP at 420 eV (PAW, Γ point, dipole correction) then relaxed it for up to 12 steps, towards 0.12 eV/Å. Atoms tagged 0 stayed where the potentials put them, and those tagged 2 moved as one body. A threshold shift is the vacuum step of a blank, which is the same stack with a layer of HfO₂, less this stack's. The learned potential is poor for open 4f shells, so it melted Lu in place of Yb, and only the DFT relaxation tells the two apart. There Yb is trivalent, with its 4f electrons held in the core, so their levels are left out of the gap. Our DFT code has no PAW file of Eu, Gd or Yb with 4f in the core, so VASP calculated these cells. The undoped ones are our DFT code's.", "check_against_measurements": "This method missed its check: for six elements, differences between mean shifts were 0.32 V off, where 0.25 was allowed and predicting no change gives 0.44. That supports a large change's direction, and not its size. The other quantities are unchecked. No measured shift was compared for Yb.", "limits": "There is no silicon channel, gate metal or fixed charge, and the layer was put at the interface by hand. The potentials have no explicit long-range electrostatics. PET-MAD's energies favour large dipoles more than r²SCAN's do, so it probably exaggerates differences between layers. The slab's free faces can set its gap. The melt's height is fixed by an assumed volume for each oxide, which the added thickness mostly repeats.", "note": "This is one small glass. Its step scatters from glass to glass by 0.6 to 1.2 V, depending on the layer, so only the mean of many is a prediction. A state's shares are of its weight inside VASP's PAW spheres, and another division would give other shares.", "zero_of_the_shifts": "The blank only adds HfO₂ to HfO₂, which should shift nothing, yet its vacuum step lies 0.26 ± 0.05 V from that of the stack with no layer, for an unknown cause. So the zero of these shifts is unsure by about that much, and those from the blank were mostly more negative than the measured ones.", "threshold_shift_of_all_cells_V": {"mean": -0.277, "standard_error": 0.067, "cells": 126, "mean_from_the_stack_with_no_layer": -0.003}, "r2SCAN": {"vacuum_step_hafnia_less_silica_eV": -1.08, "slab_gap_eV": 3.941, "highest_filled_state_shares": {"O": 0.96, "Si": 0.01, "Hf": 0.0, "Yb": 0.02, "Mg": 0.0}, "lowest_empty_state_shares": {"O": 0.22, "Si": 0.03, "Hf": 0.09, "Yb": 0.65, "Mg": 0.01}, "threshold_shift_V": -0.337, "largest_force_left_eV_per_angstrom": 0.097, "dopants": {"Mg": {"effective_coordination_number": 3.76, "oxygen_bond_angstrom": 2.013, "share_of_its_oxygens_on_Si": 0.75, "share_of_its_oxygens_on_Hf": 0.25}, "Yb": {"effective_coordination_number": 4.98, "oxygen_bond_angstrom": 2.183, "share_of_its_oxygens_on_Si": 0.64, "share_of_its_oxygens_on_Hf": 0.48}}, "Si_O_Si_bridges": 40, "oxygens_on_one_Si": 16, "O_O_bonds": 0}, "structure_from_the_learned_potentials": {"cell_angstrom": [10.5, 10.5, 29.0], "elements": "O O O O O O Si O O O O O Si Si O O Si O O Si O O Si Si O O O Si O Si Si O O O O O Si O O O Si O O Si Si Si O Si Si Si Si Si O O Si Si O O O O O Si O O Si O O O O O O O Hf O Hf Hf O Hf Hf Hf O Hf O O O O O O O Hf Hf O Hf Hf O O O O Hf O O O Hf O O O O Hf O O O O O Hf O O O Hf Hf Hf O Hf O O O Hf Hf O O O O O O O O O O Hf Hf O O O Hf O Yb Yb O Yb O Yb Mg O O O Yb O O O O O Yb Mg O", "tags": "1101110100001111010000111111010101100110101000101111100111111001100000012111212122221221212121112122112121121112211121111222212211221222212111221111111111111111111", "positions_angstrom": [[10.162, 3.413, 10.743], [3.917, 9.502, 12.779], [5.738, 10.232, 6.342], [3.84, 5.921, 13.663], [1.356, 10.034, 12.686], [4.57, 1.518, 10.638], [6.43, 6.566, 7.57], [2.02, 5.297, 10.782], [1.25, 0.537, 7.455], [0.655, 1.933, 5.335], [3.642, 8.702, 6.78], [6.142, 5.999, 9.092], [7.576, 5.259, 12.369], [5.226, 6.974, 10.022], [10.084, 1.229, 9.089], [6.612, 8.819, 13.076], [0.728, 7.141, 7.971], [2.229, 1.921, 9.546], [9.621, 7.134, 5.425], [8.644, 1.46, 8.31], [10.139, 5.967, 7.729], [3.02, 0.403, 5.662], [4.732, 5.126, 12.555], [9.38, 1.578, 13.502], [5.594, 9.874, 15.551], [5.906, 6.853, 15.515], [8.862, 5.132, 13.344], [2.313, 8.08, 16.494], [0.461, 9.756, 5.23], [7.231, 8.326, 11.622], [0.999, 1.764, 8.492], [4.756, 6.108, 11.293], [2.16, 6.698, 7.319], [0.938, 7.437, 9.525], [7.638, 4.225, 11.147], [4.944, 6.432, 6.856], [1.363, 0.512, 5.839], [7.94, 2.374, 9.464], [2.768, 1.722, 12.442], [7.773, 0.113, 8.083], [3.482, 0.801, 9.669], [8.379, 9.39, 5.913], [3.643, 5.11, 16.691], [7.14, 9.61, 6.97], [4.124, 10.233, 6.72], [3.674, 7.267, 7.491], [9.242, 10.496, 13.576], [10.28, 2.947, 6.32], [1.341, 6.72, 10.896], [1.78, 0.936, 13.51], [2.664, 9.333, 11.852], [8.619, 2.979, 10.831], [10.455, 6.699, 11.784], [0.056, 8.493, 7.376], [9.87, 8.713, 5.923], [4.422, 2.004, 12.202], [0.477, 1.982, 13.367], [2.263, 7.786, 11.71], [5.506, 1.49, 13.216], [2.398, 0.928, 14.937], [8.532, 2.049, 12.198], [9.252, 5.818, 6.372], [8.962, 2.128, 6.858], [5.975, 8.316, 10.544], [10.202, 6.047, 13.274], [9.746, 4.379, 5.729], [3.961, 7.389, 9.086], [6.796, 8.162, 7.634], [7.65, 5.815, 6.778], [4.055, 0.388, 8.213], [0.745, 3.134, 7.635], [2.81, 10.022, 10.39], [5.115, 6.613, 22.24], [1.521, 6.788, 15.891], [5.559, 5.539, 17.053], [6.719, 8.465, 16.582], [5.114, 2.729, 23.714], [6.898, 0.269, 19.533], [3.364, 4.025, 23.344], [1.062, 0.198, 18.263], [1.615, 2.73, 23.716], [6.866, 9.276, 23.341], [10.365, 0.246, 21.955], [6.864, 2.775, 21.759], [8.595, 2.062, 14.875], [5.117, 7.981, 23.711], [5.114, 10.421, 23.766], [6.86, 3.936, 16.944], [3.362, 2.774, 21.759], [0.081, 8.058, 19.671], [3.365, 9.276, 23.341], [8.569, 3.522, 18.95], [6.862, 4.025, 23.344], [0.002, 2.937, 19.564], [1.783, 6.829, 20.141], [8.226, 9.401, 15.715], [3.365, 0.247, 21.952], [8.689, 7.0, 20.026], [8.612, 6.611, 22.242], [10.368, 8.026, 21.755], [5.249, 9.367, 19.88], [10.268, 1.781, 17.83], [10.365, 9.273, 23.342], [1.492, 1.449, 20.048], [3.366, 5.498, 21.954], [4.875, 6.736, 20.23], [4.671, 3.777, 18.749], [1.614, 6.611, 22.239], [1.933, 3.507, 18.731], [3.117, 0.865, 17.874], [5.486, 7.41, 17.921], [8.615, 7.98, 23.712], [8.614, 10.422, 23.77], [6.654, 7.491, 19.597], [7.328, 9.134, 18.486], [2.896, 7.598, 17.917], [10.365, 2.773, 21.762], [6.522, 3.29, 19.217], [8.571, 2.755, 16.819], [3.381, 2.28, 19.302], [8.535, 1.179, 20.208], [5.116, 1.362, 22.241], [3.366, 8.024, 21.757], [1.614, 5.171, 23.767], [5.114, 5.171, 23.768], [8.934, 5.522, 18.258], [1.614, 1.361, 22.243], [8.616, 2.731, 23.716], [8.561, 9.077, 11.289], [8.154, 6.98, 17.018], [8.611, 5.171, 23.77], [6.863, 5.497, 21.954], [0.038, 4.899, 19.409], [6.868, 8.026, 21.756], [1.614, 7.98, 23.71], [6.867, 0.249, 21.953], [1.615, 10.421, 23.769], [3.579, 8.295, 19.726], [10.364, 4.025, 23.345], [1.79, 9.358, 19.648], [5.323, 1.614, 20.069], [3.417, 8.629, 15.509], [8.616, 1.363, 22.244], [10.362, 5.498, 21.956], [1.44, 3.565, 11.685], [9.83, 8.116, 16.205], [0.061, 6.919, 17.997], [4.791, 8.018, 14.005], [0.917, 4.946, 13.49], [7.024, 0.124, 14.131], [3.739, 0.085, 16.005], [6.205, 4.959, 13.191], [6.988, 1.62, 18.038], [9.634, 4.387, 16.7], [2.433, 5.193, 15.002], [9.966, 9.532, 18.546], [4.12, 3.663, 12.206], [6.848, 5.465, 18.938], [10.041, 7.424, 14.126], [1.25, 9.313, 16.671], [1.846, 5.604, 18.379], [9.935, 8.938, 12.633], [7.522, 6.733, 11.788]]}, "structure_after_r2SCAN": {"cell_angstrom": [10.5, 10.5, 29.0], "elements": "O O O O O O Si O O O O O Si Si O O Si O O Si O O Si Si O O O Si O Si Si O O O O O Si O O O Si O O Si Si Si O Si Si Si Si Si O O Si Si O O O O O Si O O Si O O O O O O O Hf O Hf Hf O Hf Hf Hf O Hf O O O O O O O Hf Hf O Hf Hf O O O O Hf O O O Hf O O O O Hf O O O O O Hf O O O Hf Hf Hf O Hf O O O Hf Hf O O O O O O O O O O Hf Hf O O O Hf O Yb Yb O Yb O Yb Mg O O O Yb O O O O O Yb Mg O", "tags": "1101110100001111010000111111010101100110101000101111100111111001100000012111212122221221212121112122112121121112211121111222212211221222212111221111111111111111111", "positions_angstrom": [[10.138, 3.389, 10.72], [3.753, 9.486, 12.793], [5.738, 10.232, 6.342], [3.778, 5.87, 13.623], [1.189, 9.994, 12.624], [4.495, 1.42, 10.718], [6.43, 6.566, 7.57], [1.964, 5.248, 10.785], [1.25, 0.537, 7.455], [0.655, 1.933, 5.335], [3.642, 8.702, 6.78], [6.142, 5.999, 9.092], [7.483, 5.198, 12.399], [5.193, 6.926, 10.032], [10.084, 1.217, 9.079], [6.458, 8.873, 13.096], [0.728, 7.141, 7.971], [2.221, 1.899, 9.552], [9.621, 7.134, 5.425], [8.644, 1.46, 8.31], [10.139, 5.967, 7.729], [3.02, 0.403, 5.662], [4.647, 5.035, 12.528], [9.205, 1.556, 13.481], [5.382, 9.71, 15.567], [5.71, 6.747, 15.481], [8.769, 5.055, 13.372], [2.096, 7.921, 16.488], [0.461, 9.756, 5.23], [7.122, 8.311, 11.692], [0.999, 1.764, 8.492], [4.708, 5.994, 11.25], [2.16, 6.698, 7.319], [0.909, 7.409, 9.527], [7.652, 4.31, 11.072], [4.944, 6.432, 6.856], [1.363, 0.512, 5.839], [7.926, 2.389, 9.437], [2.636, 1.655, 12.503], [7.773, 0.113, 8.083], [3.445, 0.744, 9.678], [8.379, 9.39, 5.913], [3.495, 4.961, 16.647], [7.14, 9.61, 6.97], [4.124, 10.233, 6.72], [3.674, 7.267, 7.491], [9.044, 10.47, 13.547], [10.28, 2.947, 6.32], [1.253, 6.657, 10.895], [1.594, 0.862, 13.511], [2.526, 9.291, 11.832], [8.582, 3.014, 10.804], [10.337, 6.582, 11.729], [0.056, 8.493, 7.376], [9.87, 8.713, 5.923], [4.291, 1.918, 12.272], [0.316, 1.929, 13.358], [2.14, 7.735, 11.74], [5.348, 1.446, 13.334], [2.154, 0.782, 14.962], [8.416, 2.102, 12.174], [9.252, 5.818, 6.372], [8.962, 2.128, 6.858], [5.894, 8.269, 10.591], [10.104, 5.976, 13.237], [9.746, 4.379, 5.729], [3.961, 7.389, 9.086], [6.796, 8.162, 7.634], [7.65, 5.815, 6.778], [4.055, 0.388, 8.213], [0.745, 3.134, 7.635], [2.721, 9.965, 10.362], [4.821, 6.456, 22.211], [1.324, 6.587, 15.939], [5.388, 5.397, 17.007], [6.521, 8.31, 16.592], [4.82, 2.572, 23.685], [6.605, 0.108, 19.512], [3.07, 3.868, 23.315], [0.805, 0.05, 18.261], [1.321, 2.573, 23.687], [6.572, 9.119, 23.312], [10.071, 0.089, 21.926], [6.57, 2.618, 21.73], [8.415, 1.994, 14.872], [4.823, 7.824, 23.682], [4.82, 10.264, 23.737], [6.66, 3.791, 16.902], [3.068, 2.617, 21.73], [-0.194, 7.926, 19.657], [3.071, 9.119, 23.312], [8.32, 3.376, 18.936], [6.568, 3.868, 23.315], [-0.243, 2.802, 19.546], [1.494, 6.684, 20.116], [8.033, 9.261, 15.728], [3.071, 0.09, 21.923], [8.412, 6.842, 20.012], [8.318, 6.454, 22.213], [10.074, 7.869, 21.726], [4.956, 9.211, 19.831], [10.034, 1.65, 17.831], [10.071, 9.116, 23.314], [1.219, 1.3, 20.024], [3.072, 5.341, 21.926], [4.593, 6.592, 20.207], [4.448, 3.575, 18.721], [1.32, 6.454, 22.21], [1.696, 3.384, 18.753], [2.854, 0.712, 17.874], [5.29, 7.232, 17.883], [8.321, 7.823, 23.684], [8.32, 10.265, 23.742], [6.374, 7.318, 19.581], [7.072, 8.966, 18.503], [2.692, 7.449, 17.91], [10.071, 2.616, 21.733], [6.286, 3.116, 19.223], [8.361, 2.642, 16.827], [3.129, 2.139, 19.287], [8.217, 1.039, 20.195], [4.822, 1.205, 22.212], [3.072, 7.868, 21.728], [1.32, 5.014, 23.738], [4.82, 5.014, 23.739], [8.68, 5.384, 18.266], [1.32, 1.204, 22.214], [8.322, 2.574, 23.687], [8.474, 8.987, 11.291], [7.93, 6.814, 16.984], [8.317, 5.014, 23.741], [6.569, 5.34, 21.925], [-0.216, 4.754, 19.387], [6.574, 7.869, 21.727], [1.32, 7.823, 23.681], [6.573, 0.092, 21.924], [1.321, 10.264, 23.74], [3.292, 8.153, 19.727], [10.07, 3.868, 23.316], [1.517, 9.201, 19.627], [5.039, 1.446, 20.064], [3.172, 8.472, 15.466], [8.322, 1.206, 22.216], [10.068, 5.341, 21.927], [1.402, 3.507, 11.681], [9.623, 7.946, 16.195], [-0.206, 6.794, 18.0], [4.645, 7.994, 14.001], [0.829, 4.885, 13.447], [6.88, 0.082, 14.256], [3.511, -0.065, 16.009], [6.112, 4.735, 13.145], [6.72, 1.467, 18.034], [9.421, 4.254, 16.732], [2.357, 5.112, 14.936], [9.706, 9.411, 18.549], [3.964, 3.584, 12.225], [6.599, 5.294, 18.918], [9.952, 7.36, 14.088], [1.014, 9.135, 16.686], [1.56, 5.474, 18.332], [9.819, 8.926, 12.649], [7.339, 6.727, 12.008]]}, "run_times": ["melt and quench of 2 cells with the learned potential PET-MAD, 64 runs (163 atoms): 2,110 to 5,695 s each on 4 vCPUs (AMD EPYC, Intel Xeon).", "r²SCAN relaxation in VASP, 128 runs (163 atoms): 940 to 15,876 s each on 16 vCPUs (AMD EPYC, Intel Xeon).", "HSE06 single point in VASP, 4 runs (163 atoms): 1,570 to 2,206 s each on 16 vCPUs (AMD EPYC)."]}